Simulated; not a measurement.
{"material": "amorphous SiO₂/largely crystalline HfO₂ with an oxide layer of 75% Gd and 25% V", "family": "dipole layers between amorphous silica and largely crystalline hafnia", "design": {"dopant": "V", "codopant": "Gd", "share": 75}, "added_cations_1e14_per_cm2": {"Gd": 5.44, "V": 1.81}, "method": "Learned potentials made this structure. NEP89 quenched the two films, and PET-MAD relaxed them, and then, with every mass set to 25 u, melted the middle of the stack at 5000 K, held it at 3200 K for 4.5 ps, cooled it to 1400 K in 9 ps and then to 100 K, and relaxed it. r²SCAN in VASP at 420 eV (PAW, Γ point, dipole correction) then relaxed it for up to 12 steps, towards 0.12 eV/Å. Atoms tagged 0 stayed where the potentials put them, and those tagged 2 moved as one body. A threshold shift is the vacuum step of a blank, which is the same stack with a layer of HfO₂, less this stack's. The learned potential is poor for open 4f shells, so it melted Y in place of Gd, and only the DFT relaxation tells the two apart. There Gd is trivalent, with its 4f electrons held in the core, so their levels are left out of the gap. Our DFT code has no PAW file of Eu, Gd or Yb with 4f in the core, so VASP calculated these cells. The undoped ones are our DFT code's.", "check_against_measurements": "This method missed its check: for six elements, differences between mean shifts were 0.32 V off, where 0.25 was allowed and predicting no change gives 0.44. That supports a large change's direction, and not its size. The other quantities are unchecked. Measured with Gd alone, in other stacks: about −0.35 V from a cap of unknown dose, though +0.11 V without the gate's silicon overlayer (Caraveo-Frescas et al., Applied Physics Letters, 2012). No measured shift was compared for V.", "limits": "There is no silicon channel, gate metal or fixed charge, and the layer was put at the interface by hand. The potentials have no explicit long-range electrostatics. PET-MAD's energies favour large dipoles more than r²SCAN's do, so it probably exaggerates differences between layers. The slab's free faces can set its gap. The melt's height is fixed by an assumed volume for each oxide, which the added thickness mostly repeats.", "note": "This is one small glass. Its step scatters from glass to glass by 0.6 to 1.2 V, depending on the layer, so only the mean of many is a prediction. A state's shares are of its weight inside VASP's PAW spheres, and another division would give other shares.", "zero_of_the_shifts": "The blank only adds HfO₂ to HfO₂, which should shift nothing, yet its vacuum step lies 0.26 ± 0.05 V from that of the stack with no layer, for an unknown cause. So the zero of these shifts is unsure by about that much, and those from the blank were mostly more negative than the measured ones.", "threshold_shift_of_all_cells_V": {"mean": -0.349, "standard_error": 0.066, "cells": 128, "mean_from_the_stack_with_no_layer": -0.084}, "r2SCAN": {"vacuum_step_hafnia_less_silica_eV": -0.552, "slab_gap_eV": 2.423, "highest_filled_state_shares": {"O": 0.88, "Si": 0.0, "Hf": 0.12, "V": 0.0, "Gd": 0.0}, "lowest_empty_state_shares": {"O": 0.16, "Si": 0.01, "Hf": 0.04, "V": 0.79, "Gd": 0.01}, "threshold_shift_V": -1.075, "largest_force_left_eV_per_angstrom": 0.609, "dopants": {"Gd": {"effective_coordination_number": 5.16, "oxygen_bond_angstrom": 2.275, "share_of_its_oxygens_on_Si": 0.44, "share_of_its_oxygens_on_Hf": 0.56}, "V": {"effective_coordination_number": 3.91, "oxygen_bond_angstrom": 1.719, "share_of_its_oxygens_on_Si": 0.25, "share_of_its_oxygens_on_Hf": 0.5}}, "Si_O_Si_bridges": 40, "oxygens_on_one_Si": 15, "O_O_bonds": 0}, "structure_from_the_learned_potentials": {"cell_angstrom": [10.5, 10.5, 29.0], "elements": "O O O Si O Si Si Si O O O O O O Si O Si Si O O O O O O Si O Si O O Si Si Si O Si O O O Si Si O O O O O O O O Si O O O Si O Si O O O O O O Si O Si O Si O Si O Si O Si O O O O O O O Hf O O O O O O Hf Hf Hf O Hf O Hf O O Hf O O O O O O O O O O Hf O O Hf O O O O Hf O Hf Hf O O O O Hf O Hf O O Hf O O O Hf Hf O O Hf Hf Hf Hf O Hf Hf O O Hf O V O O O V Gd Gd O O Gd Gd O O Gd Gd O O O O O O", "tags": "1010001111111110011110001100010101011111001110111010111000000010011100001121121121221222111112221212112112221122111122222121122111112122222122211111111111111111111111", "positions_angstrom": [[7.234, 8.33, 10.766], [4.009, 0.845, 5.598], [3.207, 0.515, 13.62], [4.506, 9.771, 5.713], [3.148, 3.468, 6.065], [2.521, 4.906, 6.662], [3.467, 4.433, 9.458], [8.474, 1.645, 9.587], [3.659, 8.73, 11.255], [0.054, 5.725, 9.826], [9.381, 3.07, 13.273], [0.472, 5.303, 18.099], [2.703, 5.379, 10.55], [8.663, 6.601, 12.076], [2.463, 9.506, 10.536], [4.399, 2.02, 7.958], [7.486, 9.611, 5.904], [3.67, 1.657, 9.413], [1.677, 8.39, 9.6], [2.948, 0.245, 9.583], [6.45, 0.033, 12.171], [7.993, 0.663, 5.763], [10.472, 0.589, 6.148], [8.596, 8.468, 5.49], [6.81, 9.981, 10.715], [7.747, 6.108, 9.434], [9.773, 7.464, 6.046], [3.448, 8.718, 5.002], [9.188, 4.302, 8.176], [1.711, 10.333, 13.273], [3.411, 1.947, 6.661], [9.045, 5.141, 9.58], [0.634, 7.739, 5.157], [9.761, 3.265, 11.708], [2.069, 1.305, 7.319], [9.12, 9.241, 12.438], [1.243, 6.604, 12.138], [8.911, 8.026, 11.466], [1.092, 5.454, 11.071], [7.124, 2.558, 9.76], [2.666, 6.396, 5.954], [0.243, 10.16, 8.543], [9.655, 8.224, 10.078], [2.723, 2.986, 9.571], [0.712, 3.959, 11.598], [9.349, 5.873, 5.973], [5.671, 9.915, 9.58], [0.152, 6.263, 16.828], [8.082, 0.143, 10.009], [8.902, 1.745, 8.041], [4.756, 1.791, 10.653], [9.834, 4.478, 6.687], [5.044, 4.229, 9.826], [5.845, 3.037, 10.621], [9.637, 2.021, 10.67], [1.863, 9.152, 6.842], [10.144, 7.732, 7.623], [6.03, 9.548, 5.132], [9.42, 3.087, 5.882], [0.948, 4.583, 6.836], [9.185, 1.55, 6.441], [3.348, 5.159, 8.019], [6.476, 6.923, 10.028], [7.209, 9.273, 7.467], [2.166, 7.961, 5.728], [5.722, 6.332, 11.323], [0.195, 8.569, 8.933], [6.123, 3.329, 12.186], [1.078, 0.036, 7.203], [4.611, 9.432, 7.311], [5.838, 8.989, 8.265], [5.655, 7.423, 8.654], [9.567, 2.921, 16.697], [0.034, 0.147, 17.066], [1.689, 4.306, 23.946], [0.911, 5.617, 15.53], [5.718, 7.756, 20.26], [4.128, 0.797, 23.996], [10.475, 9.205, 18.539], [5.57, 4.188, 20.372], [1.724, 2.56, 21.989], [3.116, 4.913, 19.797], [1.688, 0.806, 23.942], [6.941, 7.801, 23.946], [3.189, 7.29, 19.218], [5.566, 4.3, 22.472], [0.318, 4.303, 22.47], [8.234, 6.05, 23.57], [5.185, 5.224, 17.784], [4.866, 3.273, 17.058], [5.595, 10.077, 14.763], [1.433, 6.109, 19.804], [3.177, 10.336, 16.538], [4.131, 4.299, 23.997], [5.566, 0.799, 22.474], [9.379, 0.802, 23.998], [4.416, 7.341, 14.177], [1.726, 9.551, 21.988], [8.176, 4.247, 19.277], [9.382, 4.301, 23.996], [1.924, 10.012, 18.786], [0.404, 7.805, 20.183], [9.697, 2.554, 22.18], [6.341, 2.309, 17.971], [7.467, 7.373, 14.363], [8.232, 9.549, 23.572], [9.702, 9.554, 22.183], [4.449, 2.549, 22.183], [6.735, 9.49, 19.845], [0.564, 4.299, 20.366], [6.976, 6.052, 21.987], [9.7, 6.052, 22.177], [8.522, 9.282, 19.063], [9.813, 1.961, 14.966], [6.008, 0.804, 20.379], [7.109, 2.685, 19.846], [8.231, 2.551, 23.573], [4.451, 9.548, 22.18], [6.977, 9.546, 21.989], [6.941, 4.303, 23.943], [1.69, 7.8, 23.94], [4.915, 6.22, 15.825], [1.727, 6.048, 21.984], [4.853, 5.918, 19.618], [1.04, 2.137, 18.86], [4.451, 6.049, 22.18], [0.315, 0.805, 22.473], [8.807, 1.764, 19.455], [0.515, 0.625, 14.019], [3.715, 7.862, 16.55], [3.594, 8.993, 18.177], [9.813, 3.343, 18.673], [9.382, 7.799, 23.993], [5.499, 9.724, 18.208], [0.318, 7.8, 22.468], [5.569, 7.798, 22.473], [2.982, 6.048, 23.568], [2.981, 2.551, 23.571], [4.131, 7.798, 23.997], [3.751, 9.196, 14.939], [2.982, 9.548, 23.571], [6.974, 2.55, 21.99], [6.938, 0.8, 23.943], [1.736, 1.115, 17.278], [3.472, 2.306, 18.001], [7.818, 7.493, 16.013], [9.065, 6.333, 16.484], [5.284, 2.14, 15.501], [6.023, 5.032, 14.778], [2.031, 4.262, 15.202], [7.699, 9.638, 13.902], [3.36, 6.944, 12.291], [1.499, 10.207, 11.664], [1.5, 2.645, 15.679], [5.129, 1.48, 13.415], [6.601, 0.581, 16.593], [6.388, 7.24, 16.847], [2.512, 4.32, 13.671], [7.089, 5.337, 12.904], [2.668, 2.887, 20.017], [0.563, 7.751, 17.327], [2.068, 8.848, 13.891], [8.687, 4.301, 10.967], [8.121, 9.146, 16.155], [3.476, 4.667, 16.082], [8.073, 1.04, 14.94]]}, "structure_after_r2SCAN": {"cell_angstrom": [10.5, 10.5, 29.0], "elements": "O O O Si O Si Si Si O O O O O O Si O Si Si O O O O O O Si O Si O O Si Si Si O Si O O O Si Si O O O O O O O O Si O O O Si O Si O O O O O O Si O Si O Si O Si O Si O Si O O O O O O O Hf O O O O O O Hf Hf Hf O Hf O Hf O O Hf O O O O O O O O O O Hf O O Hf O O O O Hf O Hf Hf O O O O Hf O Hf O O Hf O O O Hf Hf O O Hf Hf Hf Hf O Hf Hf O O Hf O V O O O V Gd Gd O O Gd Gd O O Gd Gd O O O O O O", "tags": "1010001111111110011110001100010101011111001110111010111000000010011100001121121121221222111112221212112112221122111122222121122111112122222122211111111111111111111111", "positions_angstrom": [[7.282, 8.34, 10.758], [4.009, 0.845, 5.598], [3.132, 0.669, 13.294], [4.506, 9.771, 5.713], [3.148, 3.468, 6.065], [2.521, 4.906, 6.662], [3.448, 4.405, 9.434], [8.507, 1.653, 9.588], [3.658, 8.752, 11.279], [0.084, 5.722, 9.805], [9.161, 3.276, 13.263], [0.925, 5.817, 17.708], [2.681, 5.337, 10.505], [8.723, 6.64, 12.16], [2.461, 9.467, 10.511], [4.399, 2.02, 7.958], [7.486, 9.611, 5.904], [3.665, 1.64, 9.401], [1.727, 8.367, 9.512], [2.976, 0.224, 9.58], [6.555, 0.163, 12.064], [7.993, 0.663, 5.763], [10.472, 0.589, 6.148], [8.596, 8.468, 5.49], [6.885, 9.992, 10.664], [7.813, 6.182, 9.37], [9.773, 7.464, 6.046], [3.448, 8.718, 5.002], [9.188, 4.302, 8.176], [1.576, 10.544, 13.115], [3.411, 1.947, 6.661], [9.07, 5.175, 9.549], [0.634, 7.739, 5.157], [9.709, 3.344, 11.746], [2.069, 1.305, 7.319], [9.147, 9.281, 12.437], [1.338, 6.741, 12.031], [8.946, 8.045, 11.494], [1.106, 5.505, 11.08], [7.137, 2.544, 9.701], [2.666, 6.396, 5.954], [0.243, 10.16, 8.543], [9.722, 8.202, 10.116], [2.704, 2.96, 9.555], [0.663, 4.057, 11.702], [9.349, 5.873, 5.973], [5.702, 9.92, 9.575], [0.463, 6.686, 16.42], [8.159, 0.123, 9.937], [8.902, 1.745, 8.041], [4.771, 1.842, 10.616], [9.834, 4.478, 6.687], [5.04, 4.247, 9.743], [5.874, 3.086, 10.524], [9.606, 2.079, 10.72], [1.863, 9.152, 6.842], [10.144, 7.732, 7.623], [6.03, 9.548, 5.132], [9.42, 3.087, 5.882], [0.948, 4.583, 6.836], [9.185, 1.55, 6.441], [3.348, 5.159, 8.019], [6.528, 6.929, 10.013], [7.209, 9.273, 7.467], [2.166, 7.961, 5.728], [5.826, 6.29, 11.304], [0.211, 8.564, 8.931], [6.168, 3.414, 12.07], [1.078, 0.036, 7.203], [4.611, 9.432, 7.311], [5.838, 8.989, 8.265], [5.655, 7.423, 8.654], [9.913, 3.521, 16.485], [0.307, 0.83, 16.585], [2.03, 4.882, 23.565], [1.184, 6.037, 15.1], [6.02, 8.295, 19.953], [4.469, 1.373, 23.615], [10.657, 9.68, 18.066], [5.831, 4.693, 19.997], [2.066, 3.135, 21.608], [3.368, 5.41, 19.54], [2.029, 1.382, 23.562], [7.282, 8.376, 23.566], [3.444, 7.814, 19.016], [5.907, 4.876, 22.092], [0.659, 4.879, 22.09], [8.575, 6.625, 23.19], [5.316, 5.779, 17.52], [5.252, 3.93, 16.515], [5.592, 10.349, 14.549], [1.699, 6.617, 19.458], [3.458, 10.798, 16.296], [4.472, 4.875, 23.616], [5.907, 1.374, 22.093], [9.72, 1.378, 23.618], [4.414, 7.671, 14.028], [2.068, 10.127, 21.608], [8.51, 4.803, 18.932], [9.723, 4.877, 23.615], [2.034, 10.518, 18.412], [0.65, 8.358, 19.676], [10.038, 3.13, 21.8], [6.62, 2.948, 17.555], [7.169, 7.628, 14.44], [8.573, 10.125, 23.191], [10.043, 10.13, 21.802], [4.79, 3.125, 21.802], [7.002, 10.025, 19.536], [0.714, 4.943, 20.029], [7.317, 6.627, 21.606], [10.041, 6.627, 21.796], [8.736, 9.867, 18.645], [9.918, 2.115, 15.113], [6.287, 1.388, 19.992], [7.432, 3.261, 19.436], [8.572, 3.127, 23.192], [4.792, 10.124, 21.8], [7.318, 10.121, 21.609], [7.282, 4.879, 23.562], [2.031, 8.376, 23.559], [5.306, 6.851, 15.674], [2.068, 6.624, 21.603], [5.082, 6.478, 19.347], [1.503, 2.727, 18.611], [4.792, 6.625, 21.799], [0.656, 1.38, 22.092], [9.148, 2.338, 19.174], [0.436, 1.033, 13.663], [3.987, 8.302, 16.401], [3.728, 9.492, 17.965], [10.199, 3.896, 18.469], [9.723, 8.375, 23.612], [5.581, 10.21, 18.067], [0.659, 8.376, 22.087], [5.91, 8.374, 22.092], [3.323, 6.624, 23.188], [3.322, 3.126, 23.191], [4.472, 8.374, 23.616], [3.684, 9.485, 14.712], [3.323, 10.123, 23.19], [7.315, 3.125, 21.609], [7.279, 1.376, 23.562], [2.114, 1.726, 17.02], [3.87, 2.828, 17.54], [8.078, 7.704, 15.942], [9.353, 6.509, 16.154], [5.302, 2.529, 15.106], [6.186, 5.197, 14.948], [2.341, 4.698, 14.879], [7.786, 9.93, 13.886], [3.557, 6.823, 12.19], [1.382, 10.143, 11.541], [1.851, 3.078, 15.38], [5.078, 1.624, 13.142], [6.304, 1.021, 16.391], [6.745, 7.686, 17.003], [2.962, 4.729, 13.35], [7.331, 5.17, 12.978], [3.386, 3.321, 19.688], [0.73, 8.243, 16.825], [1.825, 9.21, 14.049], [8.666, 4.36, 10.921], [8.71, 9.246, 15.941], [3.674, 5.279, 15.804], [8.15, 1.255, 15.116]]}, "run_times": ["melt and quench of 2 cells with the learned potential PET-MAD, 64 runs (166 atoms): 2,123 to 7,068 s each on 4 vCPUs (AMD EPYC, Intel Xeon).", "r²SCAN relaxation in VASP, 128 runs (166 atoms): 1,186 to 7,533 s each on 16 vCPUs (AMD EPYC, Intel Xeon).", "HSE06 single point in VASP, 4 runs (166 atoms): 1,596 to 2,105 s each on 16 vCPUs (AMD EPYC)."]}